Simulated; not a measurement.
{"formula": "KHg6", "space_group": "Pnma", "property": "electric field gradients and quadrupole couplings", "method": {"name": "r²SCAN", "program": "dft", "known_error": "These runs use's own PAW data, which differ from the ground state's."}, "notes": ["The gradients are for atoms at rest. Vzz is the tensor's principal value of largest size. A coupling is the size of eQVzz/h, for the isotope's tabulated quadrupole moment Q (Stone, IAEA, INDC(NDS)-0833, 2021). A site's number counts its element's sites in the structure's order.", "Spin–orbit coupling is left out, which can move the gradients at and beside Hg. In our tests it moved some heavy elements' by next to nothing, and Bi's in Bi₂Se₃ by over half."], "caution": "Some of these results are doubtful; see the notes after them.", "structure": {"cell": {"a": 13.824, "b": 5.455, "c": 10.646}, "sites": [["K", "4c", 0.1834, 0.25, 0.1236], ["Hg", "4c", 0.1619, 0.25, 0.4828], ["Hg", "4c", 0.1868, 0.25, 0.7581], ["Hg", "4c", 0.3666, 0.25, 0.3835], ["Hg", "4c", 0.398, 0.25, 0.8526], ["Hg", "4c", 0.4593, 0.25, 0.1275], ["Hg", "4c", 0.4936, 0.25, 0.6048]], "relaxed_in": "r²SCAN", "starting_structure": "a calculated one from the Materials Project"}, "values": {"sites": {"K": {"Vzz_1e21_V_per_m2": 0.62, "asymmetry": 0.28, "isotope": "39K", "quadrupole_coupling_size_MHz": 0.904, "highest_NQR_line_MHz": 0.458}, "Hg1": {"Vzz_1e21_V_per_m2": -8.67, "asymmetry": 0.6, "Vzz_axis": "towards a neighbouring Hg", "isotope": "201Hg", "quadrupole_coupling_size_MHz": 81.1, "highest_NQR_line_MHz": 42.9}, "Hg2": {"Vzz_1e21_V_per_m2": -5.7, "asymmetry": 0.24, "Vzz_axis": "at 38° to its shortest bond (to Hg)", "isotope": "201Hg", "quadrupole_coupling_size_MHz": 53.3, "highest_NQR_line_MHz": 26.9}, "Hg3": {"Vzz_1e21_V_per_m2": -4.6, "asymmetry": 0.52, "Vzz_axis": "at 24° to its shortest bond (to Hg)", "isotope": "201Hg", "quadrupole_coupling_size_MHz": 43.1, "highest_NQR_line_MHz": 22.5}, "Hg4": {"Vzz_1e21_V_per_m2": -7.06, "asymmetry": 0.33, "Vzz_axis": "along c", "isotope": "201Hg", "quadrupole_coupling_size_MHz": 66.1, "highest_NQR_line_MHz": 33.6}, "Hg5": {"Vzz_1e21_V_per_m2": -10.2, "asymmetry": 0.57, "Vzz_axis": "at 14° to its shortest bond (to Hg)", "isotope": "201Hg", "quadrupole_coupling_size_MHz": 95.1, "highest_NQR_line_MHz": 50.1}, "Hg6": {"Vzz_1e21_V_per_m2": -12.2, "asymmetry": 0.64, "Vzz_axis": "towards a neighbouring Hg", "isotope": "201Hg", "quadrupole_coupling_size_MHz": 114, "highest_NQR_line_MHz": 60.8}}}, "ground_state": {"method": "r²SCAN", "program": "dft", "energy_above_hull_meV_per_atom": 0, "magnetic_order": "none"}, "notes_on_the_results": {"notes": ["At Hg2, a coarser mesh of k-points changes the gradient by 5%.", "At Hg3, a coarser mesh of k-points changes the gradient by 9%.", "At K, a coarser mesh of k-points may change the gradient by up to a quarter, or by 0.04 × 10²¹ V/m² where it is small.", "We haven't compared a gradient at Hg1, Hg2, Hg3, Hg4, Hg5 and Hg6 with measurement, so the known error doesn't cover it."]}, "run_times": {"this_property": ["r²SCAN single point with electric field gradients (28 atoms, 120 k-points): 1.8 min on 16 vCPUs (Intel Xeon).", "r²SCAN single point with electric field gradients on a coarser k-mesh as a check (28 atoms, 72 k-points): 2.8 min on 4 vCPUs (Intel Xeon).", "Together these used 39 vCPU-minutes."]}}